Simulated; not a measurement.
{"film": "amorphous In–Ga oxide (In:Ga = 1:2)", "defect": "one H in an oxygen vacancy", "method": "Plane-wave PAW DFT in VASP 6.6.1, with the potentials In_d, Ga_d_GW, Zn, O and H, at 450 eV, in a periodic amorphous cell of about 72 metal atoms, made self-consistent at the one k-point (¼, ¼, ¼). Each run begins with a rough one in PBEsol, which in a charged cell gives a BRMIX warning, as it starts from neutral atoms. Every run is a single point at a structure that r²SCAN relaxed in our DFT code, in a cell that a learned potential had quenched. A defect's structure is a minimum from a search about one site. It needn't be the lowest there, nor its charge the stable one. The cell has one defect for about 100 O, and a uniform background cancels any charge. Its O are matched to the perfect film's by the least movement, which also names any vacant site, and a distance from the defect is from the nearest of that site and its H. r²SCAN and LAK are meta-GGAs, and HSE06 is a screened hybrid. A quadrupole coupling, as NMR sees it, is C_Q = eQV_zz/h, where V_zz is the largest principal value in size of the electric field gradient at the nucleus, with the atoms at rest and no spin. η is that tensor's asymmetry, from 0 to 1, and near 1 the sign of C_Q means little. Q is 2.85783 for ²H, −25.58 for ¹⁷O, 772 for ¹¹⁵In, 107 for ⁷¹Ga and 122 for ⁶⁷Zn, in mb (Pyykkö, Mol. Phys. 116, 1328, 2018), the last good to 8%. The cores are frozen, so their polarisation is left out. The atoms described are any H, any hydroxyl's O, the nearest metal to any H on metal and, where electrons are trapped, the nearby metal or pair of metals whose spheres gain most s electrons in r²SCAN. Beside an H, those must also match the metals that hold the electrons in our DFT code. If that leaves no O or no metal, the most changed one is added, which is that within 4 Å whose 1s level the defect moves most, up or down. In, Ga and Zn count as bonded to O within 2.65, 2.35 and 2.5 Å, and to H within 2.45, 2.2 and 2.25, and H to O within 1.3.", "film's_making": "The film is modelled by 8 cubic, periodic and stoichiometric cells of 180 atoms, with no surface and no hydrogen of their own. A learned potential cooled each from a melt, at 10 K/ps from 1,900 to 700 K, at no pressure. r²SCAN relaxed the cells to zero pressure, though a cube keeps a shear stress of about 1 GPa, and aged them: it put a vacancy (neutral, and +2) or a proton at each O, or a hydride beside each metal atom, relaxed, undid that and relaxed again, and kept any form that was over 0.04 eV lower with no O–O or metal–metal bond. A wider search can still find lower ones. A sputtered or ALD film isn't made so, and its structure may differ.", "known_errors": "Against PySCF's r²SCAN with all electrons in 11 small molecules, the gradients at In, Ga and Zn were on average 10 to 12% too small with the usual potentials, and 2 to 4% with semicore ones, which free the next s and p shells. With either they were about 4% too small at O, and 3% too large at H. In four cells of amorphous InGaZnO₄, semicore potentials raised In's by 10%, Ga's by 9% and Zn's by 4%. No value here is corrected for that. In five defects' cells with the usual potentials, a cutoff of 600 eV or four k-points moved an element's in r²SCAN by under 1% on average. No larger cell was tried, and no second code has repeated a film.", "lab_check": "Against seven measured couplings of Zn, Ga and O in crystalline oxides and hydroxides, r²SCAN's median miss was 20%, which misses our bar of 15%, LAK's 20% and HSE06's 18%. r²SCAN's were 20 to 26% too small at three Ga, 43% at the one Zn, and up to 17% too large at three O. With semicore potentials, which we tried afterwards, its median miss was 18%. We found none at In or H, or in a film.", "series": "Quadrupole couplings: single H atoms in oxygen vacancies in amorphous In–Ga oxide (In:Ga = 1:2)", "cell": {"name": "cell 2, site 159", "atoms_with_no_defect": "In24 Ga48 O108", "side_Å": 13.1, "film's_density_g/cm³": 5.82}, "charge": "+1", "hydrogen_is": "H on metal", "metals_about_the_vacant_site_in_the_perfect_film": "In4", "atoms_within_4_Å_of_the_defect_or_described_below,_by_their_numbers_in_this_cell,_xyz_in_Å": "the vacant site: -0.49 -0.45 0.21; H 179: 0.00 0.00 0.00; In 17: 1.01 -0.38 -1.56; In 20: -0.48 1.64 1.00; O 79: -2.24 0.66 0.49; In 22: -2.06 -0.51 -1.21; O 96: 2.36 0.89 -0.49; O 75: -0.71 0.40 -2.56; O 138: 1.69 -0.98 1.89; O 104: -0.72 -2.28 -1.91; O 146: -2.80 -2.34 -0.44; O 100: 1.19 2.03 2.03; O 133: -1.45 -1.71 2.98; O 82: 2.24 -2.07 -0.91; O 142: 0.36 -3.49 1.04; Ga 43: 1.95 -2.53 0.90; In 23: 2.90 0.72 1.51; O 167: -0.93 3.39 -0.16; In 6: -1.65 -3.45 1.88; In 15: 0.53 -1.38 3.58; Ga 26: -3.36 1.29 1.80; O 105: -1.82 1.96 2.79", "nuclei": [{"nucleus": "²H of atom 179", "is": "an H on metal", "neighbours_(and_how_many_O_each_metal_has)": "In at 1.90 Å (6 O), In at 1.98 Å (4 O), In at 2.45 Å (5 O); nearest O at 2.39 and 2.57 Å", "C_Q_MHz": {"r²SCAN": 0.05, "LAK": 0.052, "HSE06": 0.052}, "η": {"r²SCAN": 0.2, "LAK": 0.2, "HSE06": 0.2}}, {"nucleus": "¹⁷O of atom 79", "is": "the most changed O within 4 Å", "neighbours_(and_how_many_O_each_metal_has)": "Ga at 1.83 Å (4 O), In at 2.08 Å (5 O), In at 2.08 Å (4 O)", "from_the_defect_Å": 2.09, "in_the_perfect_film": "Ga at 1.83 Å (4 O), In at 2.06 Å (5 O), In at 2.09 Å (5 O)", "moved_from_there_Å": 0.7, "in_the_perfect_film_in_r²SCAN": {"C_Q_MHz": 4.35, "η": 0.53}, "C_Q_MHz": {"r²SCAN": 5.5, "LAK": 4.98, "HSE06": 5.8}, "η": {"r²SCAN": 0.4, "LAK": 0.41, "HSE06": 0.41}}, {"nucleus": "¹¹⁵In of atom 17", "is": "the nearest metal to an H on metal", "neighbours": "O at 2.14, 2.14, 2.18, 2.34, 2.59 and 2.60 Å; H at 1.90 Å; nearest metal In at 3.09 Å", "from_the_defect_Å": 1.9, "in_the_perfect_film": "O at 2.11, 2.14, 2.15, 2.21, 2.33 and 2.38 Å; nearest metal In at 3.10 Å", "moved_from_there_Å": 0.38, "in_the_perfect_film_in_r²SCAN": {"C_Q_MHz": 166, "η": 0.99}, "C_Q_MHz": {"r²SCAN": 232, "LAK": 228, "HSE06": 243}, "η": {"r²SCAN": 0.74, "LAK": 0.73, "HSE06": 0.76}}], "other_atoms_within_4_Å": {"columns": "the atom (and its neighbours), its distance from the defect in Å, C_Q in MHz in the perfect film in r²SCAN, the same here in r²SCAN, LAK and HSE06, and η here in r²SCAN", "rows": ["In 20 (4 O and 1 H, was 5 O) 1.98 -410 -368 -365 -393 0.24", "In 22 (5 O and 1 H, was 5 O) 2.12 117 160 159 166 0.82", "O 96 (In2Ga) 2.57 4.67 4.13 3.75 4.40 0.57", "O 75 (In2Ga) 2.68 4.30 3.97 3.74 4.10 0.55", "O 138 (In2Ga) 2.72 6.37 6.02 5.58 6.25 0.03", "O 104 (In3Ga, was In2Ga) 2.81 4.83 5.39 5.04 5.67 0.31", "O 146 (InGa2, was In2Ga2) 3.05 1.47 3.39 3.14 3.55 0.15", "O 100 (In2Ga) 3.11 5.93 5.96 5.51 6.19 0.89", "O 133 (In2Ga) 3.18 5.12 4.93 4.43 5.23 0.52", "O 82 (InGa2) 3.18 5.37 4.97 4.65 5.19 0.27", "O 142 (InGa2) 3.26 5.14 5.13 4.83 5.33 0.73", "Ga 43 (4 O) 3.28 9.6 4.5 4.4 4.5 0.44", "In 23 (5 O) 3.35 -194 -180 -178 -188 0.82", "O 167 (InGa2) 3.52 6.43 6.37 5.89 6.62 0.41", "In 6 (5 O, was 6 O) 3.62 247 -379 -375 -401 0.56", "In 15 (5 O) 3.64 125 117 114 123 0.84", "Ga 26 (4 O) 3.71 23.8 21.6 21.7 22.5 0.43", "O 105 (In2Ga2) 3.77 2.18 2.95 2.81 3.02 0.31"]}, "run_times": ["r²SCAN ground state, with core levels and field gradients, in VASP, 2 runs (180 atoms): 604 to 780 s each on 16 vCPUs (AMD EPYC, Intel Xeon).", "LAK ground state, with core levels and field gradients, in VASP (180 atoms): 822 s on 16 vCPUs (Intel Xeon).", "HSE06 ground state, with core levels and field gradients, in VASP (180 atoms): 3,048 s on 16 vCPUs (Intel Xeon)."]}